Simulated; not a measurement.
{"formula": "ScInS3", "space_group": "Cmc2_1", "property": "relaxed structure and formation energy", "method": {"name": "r²SCAN+rVV10", "program": "dft", "known_error": "On layered crystals in our tests, it missed measured formation enthalpies by 0.08 eV per atom and volumes by 1.9% on average. Its competing phases and elements may have used one too. Put on one zero, their energies agreed within 0.13 meV per atom in nine of ten, but about one magnetic run in fifty ended in another state."}, "notes": ["A learned potential took the relaxation's first steps, and DFT finished it. No distortion of lower symmetry was looked for, except any that an order of spins or orbitals brings, so the crystal may be unstable against one.", "The hull is built from a list of measured and predicted phases of these elements, in the same method. Most of those were relaxed by a learned potential and then loosely by DFT, which in a few left the potential's cell as it was.", "In our tests the cohesive energies of 22 transition metals missed by 0.4 eV per atom on average, and a compound carries its elements' errors in proportion.", "A label such as S1 counts that element's sites, in the structure's order.", "The formation energy is relative to hcp Sc (ferromagnetic in r²SCAN+rVV10, unlike the real metal; the moments lower that metal by about 40 meV per Sc atom), fcc In and orthorhombic S₈.", "Our list of phases has no other structure of this formula, so none was compared.", "The gap in r²SCAN+rVV10 is typically 20 to 30% too narrow, by our tests."], "values": {"formation_energy_eV_per_atom": -1.441, "energy_above_hull_meV_per_atom": 52, "cohesive_energy_eV_per_atom": 4.66, "band_gap_eV": 1.98, "gap_is_direct": false, "least_direct_gap_eV": 2.07, "density_g_per_cm3": 3.65, "volume_Å3_per_atom": 23.29, "magnetic_order": "none", "dimensions_of_bonding": 2, "is_polar": true, "nearest_neighbours_Å": {"In–S": 2.4, "Sc–S": 2.54}, "neighbours": {"Sc": "6 S at 2.54 to 2.66 Å [ScS₆ octahedron, angles 83 to 99°]", "In": "4 S (1 at 2.40, 2 at 2.45 and 1 at 2.56 Å) [InS₄ tetrahedron, angles 95 to 122°]", "S1": "2 In at 2.45 Å and 1 Sc at 2.63 Å", "S2": "1 In at 2.56 Å and 3 Sc (1 at 2.60 and 2 at 2.66 Å)", "S3": "1 In at 2.40 Å and 2 Sc at 2.54 Å"}, "shortest_distances_of_other_pairs_Å": {"Sc–In": 3.57, "Sc–Sc": 3.87, "In–In": 3.87}, "lowest_mixture_of_other_formulas": [{"formula": "In2S3", "space_group": "I4_1/amd", "share_of_atoms": 0.5, "formation_energy_eV_per_atom": -0.772, "structure_is_from": "the Materials Project"}, {"formula": "Sc2S3", "space_group": "Fddd", "share_of_atoms": 0.5, "formation_energy_eV_per_atom": -2.215, "structure_is_from": "the Materials Project"}], "energy_above_that_mixture_meV_per_atom": 52}, "structure": {"cell": {"a": 3.87, "b": 19.009, "c": 6.332}, "sites": [["Sc", "4a", 0, 0.1698, 0], ["In", "4a", 0, 0.3897, 0.0615], ["S", "4a", 0, 0.0602, 0.7466], ["S", "4a", 0, 0.2738, 0.2669], ["S", "4a", 0, 0.3924, 0.682]], "relaxed_in": "r²SCAN+rVV10", "before_relaxation": {"source": "a calculated one from the Alexandria database", "space_group": "Cmc2_1", "cell": {"a": 3.894, "b": 20.283, "c": 6.381}, "sites": [["Sc", "4a", 0, 0.1739, 0], ["In", "4a", 0, 0.3809, 0.061], ["S", "4a", 0, 0.0708, 0.7454], ["S", "4a", 0, 0.2721, 0.2682], ["S", "4a", 0, 0.3849, 0.6807]]}}, "notes_on_the_results": {"notes": ["Through its 6 S, Sc shares edges with 2 Sc and 2 In, and corners with 4 Sc (Sc–S–Sc 132°) and 3 In. Through its 4 S, In shares edges with 2 Sc, and corners with 3 Sc and 2 In (In–S–In 104°).", "The strongest bonds, judged by their lengths, form layers, and the shortest contact between those is S–S at 3.75 Å.", "No moments survive from a start with parallel spins.", "The band gap is indirect, from Γ to the zone-boundary point k = (0, 1, 0). The least direct gap lies at Γ. Here k is in the reciprocal axes of the conventional cell."]}, "run_times": {"relaxation_and_ground_state": ["The learned potential PET-MAD, first guess at the structure, which DFT may not use (10 atoms): 8 s on 4 vCPUs (AMD EPYC).", "r²SCAN+rVV10 single point (10 atoms, 36 k-points, spin-polarised): 16 s on 4 vCPUs (Intel Xeon Platinum 8375C).", "r²SCAN+rVV10 relaxation, 2 runs (10 atoms): 28 s (200 k-points, 2 steps) and 55 s (36 k-points, 8 steps) on 4 vCPUs.", "r²SCAN+rVV10 single point with band energies, 2 runs (10 atoms, 36 k-points): 10 s (bands at 14 k-points) and 16 s (bands at 62 k-points) on 4 vCPUs.", "Together these used 8.9 vCPU-minutes."]}}